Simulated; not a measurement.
{"formula": "C6H3ClF3NO", "space_group": "P2_1/c", "property": "refractive index and optical absorption", "method": {"name": "r²SCAN+rVV10 by independent particles, moved to HSE06's gap, without excitons, local fields, phonons or spin–orbit coupling", "program": "dft", "known_error": "In our tests on three crystals of molecules or rare-gas atoms the refractive index was 6 to 9% too high, partly because their relaxed cells are denser than the measured ones."}, "notes": ["Local fields, which are strong in a molecule or a molecular ion, would lower the index most along its bonds, and can halve the birefringence, though they hardly changed a carbonate's.", "The onsets rest on HSE06's gap, which is too narrow in such crystals, and leave out excitons, which lower a real edge and so take back much of that error, or reverse it. In our two tests, that gap lay 0.3 and 0.4 eV above the measured edge of absorption.", "Coordinates of k are in the reciprocal axes of the conventional cell.", "The remaining notes are on the crystal's structure and ground state.", "In a crystal of molecules, the gap in r²SCAN+rVV10 was typically 35 to 45% narrower than by G₀W₀ in our tests."], "structure": {"cell": {"a": 10.637, "b": 8.342, "c": 7.792, "beta": 101.7}, "sites": [["C", "4e", 0.0925, 0.1161, 0.3733], ["C", "4e", 0.1954, 0.1961, 0.4914], ["C", "4e", 0.2001, 0.6328, 0.9731], ["C", "4e", 0.2925, 0.1134, 0.5955], ["C", "4e", 0.2953, 0.5554, 0.0867], ["C", "4e", 0.4033, 0.6459, 0.1953], ["H", "4e", 0.0374, 0.615, 0.7885], ["H", "4e", 0.1945, 0.7613, 0.9561], ["H", "4e", 0.367, 0.1773, 0.6847], ["O", "4e", 0.0006, 0.6817, 0.2211], ["N", "4e", 0.1049, 0.5487, 0.8729], ["Cl", "4e", 0.1886, 0.0981, 0.9941], ["F", "4e", 0.3787, 0.696, 0.7001], ["F", "4e", 0.4313, 0.5934, 0.3621], ["F", "4e", 0.4865, 0.1313, 0.366]], "relaxed_in": "r²SCAN+rVV10", "starting_structure": "a measured one from the Crystallography Open Database"}, "values": {"refractive_index_at_long_wavelengths": 1.72, "electronic_permittivity": 2.94, "refractive_index_at_589_nm": 1.76, "refractive_index_at_589_nm_by_polarisation": {"at 31° from c": 1.47, "at 43° from a": 1.87, "along b": 1.91}, "birefringence_at_long_wavelengths": 0.379, "birefringence_at_589_nm": 0.439, "abbe_number": 19, "onset_of_direct_absorption_at_1_per_μm_eV": 4.08, "onset_above_band_gap_eV": 0.04, "onset_of_direct_absorption_at_10_per_μm_eV": 4.33, "direct_absorption_at_589_nm_per_μm": 0, "efficiency_of_an_ideal_solar_cell_0.5_μm_thick_by_direct_absorption_percent": 0.0}, "ground_state": {"method": "r²SCAN+rVV10", "program": "dft", "energy_above_hull_meV_per_atom": 199, "magnetic_order": "none"}, "notes_on_the_results": {"notes": ["Every transition is moved up by 0.82 eV, which makes the least direct gap 4.06 eV, as in HSE06. That is also its band gap, to within 0.02 eV.", "The transition across r²SCAN+rVV10's least direct gap, at the zone-boundary point k = (0.5, 0, 0), is forbidden or nearly so: its Kane energy 2|p|²/m is under 0.01 eV. The first transition at that point whose mean Kane energy is 1 eV or more lies 0.35 eV higher.", "The polarisations' onsets lie close together: their spread, from where one reaches 1 per μm to where all do, is 0.04 eV.", "Up to 11 eV, the mean ε₂, smoothed by 0.1 eV, has 8 peaks, of which the lowest in energy and the most prominent are 5.9 at 4.4 eV, 3.5 at 5.2 eV, 2.7 at 5.7 eV and 2.6 at 7.1 eV.", "The remaining notes are on the crystal's structure and ground state.", "Its volume ends 6% smaller than in the measured structure from which it began. The calculation leaves out thermal and zero-point expansion."]}, "run_times": {"this_property": ["HSE06 single point with band energies (60 atoms, 12 k-points, bands at 7 k-points): 52 s on 32 vCPUs (Intel Xeon).", "r²SCAN+rVV10 single point with independent-particle optics (60 atoms, 24 k-points, 12-point k-mesh for the optics, 288 bands, k·p interpolation between the k-points): 50 s on 16 vCPUs (Intel Xeon).", "r²SCAN+rVV10 single point with independent-particle optics (60 atoms, 24 k-points, 1 k-point for the optics, 87 empty bands): 38 s on 16 vCPUs (Intel Xeon).", "Together these used 51 vCPU-minutes."]}}